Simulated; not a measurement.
{"series": "Added F atoms in amorphous InGaZnO₄ of low density (4.75 g/cm³)", "what_changes": "the site", "about": "These values are gathered from the members' own records, and the series may have further members that aren't given here. A pair of members is compared in the methods that have both. The methods disagree on it if two put it in opposite orders, each by more than any stated margin, and it's otherwise too close to tell if one is within that margin. Signs are counted likewise. A percentage is null where the mean size is within the margin. Agreement between methods doesn't show that they're right.", "quantities": [{"quantity": "the formation energy at charge −1, in eV", "methods_and_checks": ["Plane-wave PAW DFT in our DFT code, in periodic amorphous cells of about 72 metal atoms that a learned potential quenched and r²SCAN relaxed. r²SCAN found the structures, and the hybrids are single points there. DD-PBE0 has 1/ε∞ of exact exchange, and HISS is a double range-separated hybrid. Each site is an O that was chosen at random, apart from its cell's others. \"HSE06, relaxed\" is no single point, but has each structure converged again in HSE06. At each charge DFT relaxed starting structures about the site. Where a first round of those gave a form of the wanted sort, with an even number of electrons, a learned potential proposed more. The lowest form of that sort was taken, which needn't be the lowest in the cell. Where hops were searched, it then settled, step by step, into any lower minimum that it reaches with its charge kept, either over less than 0.2 eV or, if that minimum is no hop away, by a way no higher than its lowest hop. The film wasn't annealed about it. Only the ion F⁻ was searched, between the film's atoms or in the place of an O that it pushes out. The first starts lay within about 3.5 Å of the chosen O, and were followed wherever they relaxed to. A formation energy has the Fermi level at the same method's conduction edge, counts F from ½F₂ at rest, and has Kumagai and Oba's correction for a charge's images. A site that has no such form, as one that traps nothing, has no value. At 30 sites of ten such defects in three compositions, r²SCAN's search was repeated with up to twice the starts and other random shakes. Of their 55 forms, 51 kept their energy within 0.05 eV. The other four differed by 0.3 to 0.5 eV (20 to 35% of r²SCAN's mean gap), two each way, so a search can miss a lower form. In cells four times as large, relaxed again in r²SCAN at the lower cutoff and with no new search, 55 formation energies moved by 0.13 eV, and 39 levels by 0.12 (root mean squares; both about 9% of that gap). Those of charged added O, of two holes and of two trapped electrons moved by up to 0.5. At the same structures, 16 r²SCAN levels differed in VASP by 0.04 eV, and 47 formation energies by 0.08 (root mean squares; 3 and 6% of that gap). No energy or level of this defect in an amorphous film was compared with a measurement, so those and their trends with composition are unchecked. In crystals, the enthalpies of making ZnF₂ and GaF₃ from their metals' oxides and F₂, with O₂ given off, were compared with measured ones, at 298 K and with r²SCAN's harmonic modes. HSE06's were 2.5% off (0.05 eV for each F; a root mean square), within our bar of 0.2 eV, r²SCAN's and DD-PBE0's 3%, and HISS's 6%. HSE06's gap of amorphous InGaZnO₄ is 21% under measured ones, and DD-PBE0's and HISS's are 8 to 9% over."], "members": [{"member": "cell 1, site 143", "note": "Its own metals are InZn.", "r²SCAN": -3.61, "DD-PBE0": -4.37, "HISS": -4.26}, {"member": "cell 1, site 149", "note": "Its own metals are In2. A form of it settled lower while its hops were searched.", "r²SCAN": -3.37, "DD-PBE0": -3.91, "HISS": -3.7}, {"member": "cell 2, site 127", "note": "Its own metals are Zn2. Its defect led to a lower form of the cell.", "r²SCAN": -3.47, "DD-PBE0": -4.37, "HISS": -4.25}, {"member": "cell 2, site 135", "note": "Its own metals are InZn2.", "r²SCAN": -3.35, "DD-PBE0": -4.04, "HISS": -3.88}, {"member": "cell 3, site 119", "note": "Its own metals are InGa.", "r²SCAN": -3.38, "DD-PBE0": -4.02, "HISS": -3.84}, {"member": "cell 3, site 133", "note": "Its own metals are InGa.", "r²SCAN": -3.38, "DD-PBE0": -4.02, "HISS": -3.85}, {"member": "cell 4, site 166", "note": "Its own metals are In2. A form of it settled lower while its hops were searched.", "r²SCAN": -3.72, "DD-PBE0": -4.58, "HISS": -4.44}, {"member": "cell 4, site 97", "note": "Its own metals are In2. A form of it settled lower while its hops were searched.", "r²SCAN": -3.72, "DD-PBE0": -4.59, "HISS": -4.44}, {"member": "cell 5, site 150", "note": "Its own metals are In2Ga.", "r²SCAN": -3.33, "DD-PBE0": -4.01, "HISS": -3.85}, {"member": "cell 5, site 161", "note": "Its own metals are In2.", "r²SCAN": -3.53, "DD-PBE0": -4.16, "HISS": -4.02}, {"member": "cell 6, site 102", "note": "Its own metals are InZn. A form of it settled lower while its hops were searched.", "r²SCAN": -3.68, "DD-PBE0": -4.45, "HISS": -4.29}, {"member": "cell 6, site 84", "note": "Its own metals are Zn3.", "r²SCAN": -3.53, "DD-PBE0": -4.26, "HISS": -4.09}, {"member": "cell 7, site 130", "note": "Its own metals are In2.", "r²SCAN": -3.34, "DD-PBE0": -3.95, "HISS": -3.77}, {"member": "cell 7, site 148", "note": "Its own metals are In2Ga.", "r²SCAN": -3.69, "DD-PBE0": -4.57, "HISS": -4.54}, {"member": "cell 8, site 141", "note": "Its own metals are Zn2.", "r²SCAN": -3.34, "DD-PBE0": -4.0, "HISS": -3.85}, {"member": "cell 8, site 99", "note": "Its own metals are Zn2.", "r²SCAN": -3.34, "DD-PBE0": -4.0, "HISS": -3.85}], "agreement": {"margin": 0.05, "all methods": {"on_each_member's_sign": {"agree": 16, "disagree": 0}, "on_each_pair's_order": {"agree": 80, "disagree": 4, "too_close_to_tell": 36}}, "DD-PBE0 against r²SCAN": {"on_each_member's_sign": {"agree": 16, "disagree": 0}, "on_each_pair's_order": {"agree": 82, "disagree": 2, "too_close_to_tell": 36}, "mean_difference": -0.72, "mean_absolute_difference_as_percent_of_the_mean_size": 20.7, "mean_absolute_difference_in_changes_between_members_as_percent_of_their_mean_size": 72.7}, "HISS against r²SCAN": {"on_each_member's_sign": {"agree": 16, "disagree": 0}, "on_each_pair's_order": {"agree": 80, "disagree": 2, "too_close_to_tell": 38}, "mean_difference": -0.571, "mean_absolute_difference_as_percent_of_the_mean_size": 16.4, "mean_absolute_difference_in_changes_between_members_as_percent_of_their_mean_size": 92.2}}}, {"quantity": "the barrier of the lowest hop found at charge −1 (F moves to another place), in eV"}]}